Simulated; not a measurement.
{"formula": "C4H8AgNO4S2", "space_group": "P2_1/c", "property": "effective masses", "method": {"name": "r²SCAN+rVV10 without spin–orbit coupling or phonons, as the bare bands' conductivity masses, averaged over each edge's carriers at 300 K", "program": "The DFT code and BoltzTraP2 26.3.1"}, "notes": ["A carrier's mass is the harmonic mean over directions.", "The distance to the next band is the least at one k-point, among the states within 0.1 eV of the edge.", "A density-of-states mass gives the effective density of states at 300 K, and can lie under the conductivity mass where a band isn't parabolic.", "Values are capped at 50 mₑ. A heavier mass is only rough, and the interpolation's noise can make it far too light.", "Coordinates of k are in the reciprocal axes of the conventional cell.", "The remaining notes are on the crystal's structure and ground state.", "r²SCAN+rVV10 puts Cu's and Ag's filled d levels too high, so such a compound's gap is typically 0.6 to 1.1 eV too narrow, and can close."], "caution": "Some of these results are doubtful; see the notes after them.", "values": {"electron_mass_mₑ": 25, "electron_masses_by_direction_mₑ": {"at 23° from the normal to the bc plane": 16, "along b": 23, "at 2° from [10−1]": "over 50"}, "electron_density_of_states_mass_mₑ": 11, "effective_density_of_conduction_states_at_300_K_per_cm3": 9e+20, "conduction_bottom_at": "zone-boundary point k = (0.5, 0, 0)", "distance_to_the_next_conduction_band_eV": 0.0, "hole_mass_mₑ": 4.2, "hole_masses_by_direction_mₑ": {"along b": 1.7, "at 12° from c": 15, "at 12° from the normal to the bc plane": 26}, "hole_density_of_states_mass_mₑ": 4.8, "effective_density_of_valence_states_at_300_K_per_cm3": 2.7e+20, "valence_top_at": "Γ", "distance_to_the_next_valence_band_eV": 0.0}, "structure": {"cell": {"a": 9.29, "b": 6.563, "c": 14.472, "beta": 114.2}, "sites": [["Ag", "4e", 0.2029, 0.218, 0.3322], ["C", "4e", 0.1517, 0.7314, 0.4134], ["C", "4e", 0.2362, 0.7217, 0.2507], ["C", "4e", 0.3238, 0.6731, 0.4526], ["C", "4e", 0.3407, 0.6293, 0.7251], ["O", "4e", 0.0737, 0.243, 0.466], ["O", "4e", 0.1993, 0.1736, 0.6266], ["O", "4e", 0.3225, 0.1637, 0.5273], ["O", "4e", 0.4315, 0.5014, 0.8064], ["N", "4e", 0.197, 0.1938, 0.5406], ["H", "4e", 0.0762, 0.5985, 0.403], ["H", "4e", 0.1271, 0.6617, 0.9626], ["H", "4e", 0.1679, 0.6302, 0.1841], ["H", "4e", 0.2643, 0.5305, 0.6637], ["H", "4e", 0.3555, 0.5642, 0.5149], ["H", "4e", 0.4014, 0.6945, 0.9765], ["H", "4e", 0.4158, 0.7193, 0.6987], ["H", "4e", 0.4811, 0.0785, 0.6431], ["S", "4e", 0.0983, 0.6448, 0.7915], ["S", "4e", 0.3526, 0.544, 0.3504]], "relaxed_in": "r²SCAN+rVV10", "starting_structure": "a measured one from the Crystallography Open Database"}, "ground_state": {"method": "r²SCAN+rVV10", "program": "dft", "energy_above_hull_meV_per_atom": 403, "magnetic_order": "none"}, "notes_on_the_results": {"notes": ["Electrons, whose edge lies at the zone-boundary point k = (0.5, 0, 0): 15.8 mₑ at 23° from the normal to the bc plane, 22.7 along b and 72 at 2° from [10−1], with a harmonic mean of 24.8. Their density-of-states mass, with all bands and valleys, is 10.9 mₑ. At the edge's own wavevector, the next band lies 0.08 eV higher. Among the states within 0.1 eV of the edge, that vertical distance falls to zero.", "The remaining notes are on the crystal's structure and ground state.", "Its volume ends 6% smaller than in the measured structure from which it began. The calculation leaves out thermal and zero-point expansion."], "on_the_method": {"known_error": "We have no test on bands as narrow as its electrons' and holes', whose masses depend strongly on the functional, and whose real carriers often hop as small polarons."}}, "run_times": {"this_property": ["r²SCAN+rVV10 single point with band energies, 5 runs (80 atoms, 12 k-points): from 17 s (bands at 5 k-points) to 2.7 min (bands at 320 k-points) on 16 vCPUs (Intel Xeon), summing to 6.9 min.", "BoltzTraP2, band interpolation and Boltzmann transport (80 atoms, 10 bands, 156 irreducible k-points): 3 s on 4 vCPUs (AMD EPYC).", "Together these used 1.8 vCPU-hours."]}}